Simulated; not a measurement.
{"formula": "LaSc2Pd3", "space_group": "P4/mmm", "property": "orbital make-up of the electronic states", "method": {"name": "r²SCAN, with Löwdin's projections of the states", "program": "our DFT code", "known_error": "In our tests on 61 crystals, our DFT code and VASP agreed within 0.05 eV on a centre and 1 point on a share nine times in ten, but another choice of orbitals often changes a share by 10 to 60% of itself, and typically moves a centre by 0.1 eV, or by 0.3 for an early metal's d and 0.7 for a metal's p."}, "notes": ["Our DFT code projects the states on free atoms' orbitals, made orthogonal by Löwdin's method, and our own script averages over energy, so counts and shares are approximate.", "A shell's centre is the mean energy of the middle 80% of its filled states, over all its element's atoms, and its marks are the means around their 10% and 90% points. Its count includes its share of the bonds, so a formally empty shell has one too.", "Energies are from the Fermi level, and states are counted down to −12 eV, or −17 for La 5d and Sc 3d. A shell may have gaps between its marks, so its centre is a mean and needn't be a level. Weight in a distant band can pull a mark far out, and the centre too.", "Densities of states are of both spins, and are converged to about 5%, except beside narrow peaks and in dips. Those at the Fermi level are averaged over about 0.1 eV, so beside a steep edge they take in its tail.", "The rest of the states lies in shells that aren't named, such as most elements' outer s, or in no orbital, as between the atoms. Most metals' empty p shells aren't projected on, so their neighbours' counts and shares take in part of that weight.", "The d shells of La and Sc are wide enough to take in part of the neighbours' states, so their weight in the filled states and at the Fermi level can be too high.", "The f shell of La is empty in the free atom, so its count is mixed in from other states, and its weight in the filled states and at the Fermi level depends much on the projection."], "values": {"filled_shells": {"La 5d": {"electrons_per_atom": 2.3, "centre_eV": -1.88, "lower_mark_eV": -4.2, "upper_mark_eV": -0.1}, "La 4f": {"electrons_per_atom": 0.2, "centre_eV": -1.68, "lower_mark_eV": -3.8, "upper_mark_eV": -0.1}, "Sc 3d": {"electrons_per_atom": 1.7, "centre_eV": -2.41, "lower_mark_eV": -4.4, "upper_mark_eV": -0.2}, "Pd 4d": {"electrons_per_atom": 9.3, "centre_eV": -3.44, "lower_mark_eV": -4.3, "upper_mark_eV": -2.4}}, "states_at_the_fermi_level_per_eV_per_atom": 0.81, "mean_states_per_eV_per_atom_in_ranges_from_the_fermi_level": {"−1.5 to 0 eV": 0.55, "−0.3 to 0 eV": 0.82, "0 to 0.3 eV": 0.61, "0 to 1.5 eV": 0.98}, "shares_at_the_fermi_level_percent": {"Sc 3d": 33, "La 5d": 28, "Pd 4d": 11, "La 4f": 3, "the rest": 26}, "states_at_the_fermi_level_per_eV_per_atom_of_its_element": {"La 5d": 1.34, "La 4f": 0.15, "Sc 3d": 0.79, "Pd 4d": 0.17}}, "structure": {"cell": {"a": 3.353, "c": 10.592}, "sites": [["La", "1a", 0, 0, 0], ["Sc", "2g", 0, 0, 0.3455], ["Pd", "1d", 0.5, 0.5, 0.5], ["Pd", "2h", 0.5, 0.5, 0.2087]], "relaxed_in": "r²SCAN", "starting_structure": "a calculated one from the Alexandria database"}, "ground_state": {"method": "r²SCAN", "program": "our DFT code", "energy_above_hull_meV_per_atom": 40, "magnetic_order": "none"}, "notes_on_the_results": {"notes": ["Within 1.5 eV of the Fermi level the density of states, per eV and atom and averaged over about 0.1 eV, is highest (1.37) at +1.20 eV. Within 1.5 eV of the Fermi level it is lowest (0.29) at −0.85 eV."]}, "run_times": {"this_property": ["Our DFT code, r²SCAN single point with density of states (6 atoms, 484 k-points, 2,800-point k-mesh for the density of states): 32 s on 4 vCPUs (AMD EPYC)."]}}